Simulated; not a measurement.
{"formula": "FeCo2B", "space_group": "Pnma", "property": "plasma frequency and Fermi velocity", "method": {"name": "r²SCAN", "program": "The DFT code and BoltzTraP2 26.3.1", "known_error": "In our tests on 28 metals, its plasma frequencies missed the measured ones by 13% in the median and were mostly too high, most of all in the magnets Fe and FeSn, at 1.7 and 2.6 times the measured."}, "notes": ["BoltzTraP2 interpolated the bands from 576 irreducible k-points. The sums over the Fermi surface are at 300 K, without spin–orbit coupling. The plasma frequency is Drude's, unscreened. All electrons are taken to have one mean free path λ, which isn't calculated. Correlations that make electrons heavier are left out.", "These are the figures of the magnetic order that is given, and can change much with that order.", "The remaining notes are on the crystal's structure and ground state.", "r²SCAN puts the magnetic metals Cr, Fe and Co too low in energy beside many of their compounds, so one that has been made can seem unstable, most of all where that element is among its competing phases.", "r²SCAN can give a metal moments that are too large, or that the real one lacks, and can choose the wrong order."], "structure": {"cell": {"a": 5.255, "b": 6.524, "c": 4.44}, "sites": [["Fe", "4c", 0.0196, 0.25, 0.1228], ["Co", "8d", 0.1786, 0.0523, 0.656], ["B", "4c", 0.3886, 0.25, 0.9202]], "relaxed_in": "r²SCAN", "starting_structure": "a calculated one from the Materials Project"}, "values": {"plasma_frequency_eV": 3.27, "rms_fermi_velocity_1e5_m_per_s": 2.57, "resistivity_times_mean_free_path_1e-16_ohm_m2": 15.7, "lowest_plasma_frequency_eV": 2.7, "highest_plasma_frequency_eV": 3.57, "resistivity_times_mean_free_path_along_best_axis_1e-16_ohm_m2": 12.7, "resistivity_times_mean_free_path_along_worst_axis_1e-16_ohm_m2": 21.5, "spin_polarisation_of_current_percent": 60}, "ground_state": {"method": "r²SCAN", "program": "dft", "energy_above_hull_meV_per_atom": 74, "magnetic_order": "ferromagnetic"}, "notes_on_the_results": {"notes": ["The plasma frequency is 3.57 eV along b, 3.48 along c and 2.70 along a, with a root mean square of 3.27.", "The resistivity times λ is 12.7 × 10⁻¹⁶ Ω m² along c, 15.1 along b and 21.5 along a, with a harmonic mean of 15.7.", "The mean plasma frequency is 2.93 eV for the majority spin and 1.46 eV for the minority spin, which add in squares. In these sums the two spins have 0.13 and 0.46 states per eV and atom, with root-mean-square velocities of 4.82 and 1.30 × 10⁵ m/s. With one relaxation time, the current's spin polarisation is 60%, in favour of the majority spin."]}, "run_times": {"this_property": ["r²SCAN single point with band energies, 8 runs (16 atoms, 560 k-points, spin-polarised): from 39 s (bands at 160 k-points) to 2.0 min (bands at 288 k-points) on 16 vCPUs, summing to 7.0 min.", "BoltzTraP2, band interpolation and Boltzmann transport, 3 runs (16 atoms, 18 bands): from 7 s (576 irreducible k-points) to 9 s (240 irreducible k-points) on 4 vCPUs (AMD EPYC), summing to 24 s.", "Together these used 1.9 vCPU-hours."]}}